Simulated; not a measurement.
{"material": "amorphous Hf₀.₆Mg₀.₄O₁.₆ on GaN", "family": "amorphous insulators on GaN and silicon carbide", "design": {"channel": "GaN", "host": "Hf", "guest": "Mg", "share": 0.4, "nitrogen": 0}, "what": "one periodic stack of amorphous Hf₀.₆Mg₀.₄O₁.₆ and GaN(0001), with two interfaces", "formula": "Ga120Hf27Mg18H18N120O81", "method": "Quenched from the melt with the learned potential PET-MAD, and partly relaxed in r²SCAN with the channel's inner planes held. The barriers use this stack's line-up, HSE06 edges for the channel, and dielectric-dependent PBE0 edges for the vibrating glass. The channel is two mirrored halves, whose backs are capped with hydrogen and face each other across a gap.", "check_against_measurements": {"summary": "Barriers for holes were compared with 18 photoemission values from three groups, mostly of simple oxides on GaN. A change of insulator within one group's values was 0.63 eV off, against 1.03 eV for predicting no change, but among the metal oxides alone it was hardly better than predicting no change. Barriers for electrons failed the same check (1.6 eV off, no better than no change), and oxynitrides, the interface's own dipole and the other properties are unchecked.", "properties": {"barrier for holes": {"bar": "missed, with an error in a change of 0.63 eV, where 0.5 was allowed and predicting no change gives 1.03", "least_change_taken_as_resolved": "0.65 eV"}}, "failed": {"barrier for electrons": "an error in a change of 1.63 eV, against a bar of 0.50 and 1.60 for predicting no change"}}, "known_limit": "Against 12 measured cases on GaN and SiC, ten of this method's conduction edges were within about 0.8 eV, as often high as low. MgO's was about 3 eV too low, and that of an oxide of Al and Ti 1.5 eV too high. So a change in the barrier for electrons between insulators was no better than predicting none.", "caveats": ["By our own rule, a cell is partly crystallised if its cations' strongest Bragg peak is over half a perfect crystal's. Glassy ones have 0.15 to 0.4 of it, and some lie between.", "The hybrid's gaps of these glasses can miss those of real films by about 2 eV either way. Silica's is 9.9 eV against a measured 8.9 (Afanas'ev and Stesmans, 2000), and MgO's barriers on GaN are 2.3 eV for holes and 0.1 for electrons, against a measured 1.2 and 2.8 (Supardan and colleagues, 2019)."], "against_photoemission": "This very pair wasn't compared. In the check's HfO₂ on GaN, the barrier for holes is 0.31 eV above the median of 2 series of measurements (whose values span 1.3 eV). This design may miss by another amount.", "quench_ps": 13.8, "partly_crystallised": false, "strongest_bragg_peak_of_the_cations": 0.27, "barriers_ev": {"electrons": 1.63, "holes": 1.455}, "r2scan_gap_at_one_k_point_ev": 2.423, "largest_force_left_ev_angstrom": 0.101, "structure_from_learned_potential": {"lattice_angstrom": [[9.567, 5.524, 0.0], [-9.567, 5.524, 0.0], [0.0, 0.0, 45.947]], "sites_fractional": [["Ga", 0.995, 0.4919, 0.6033], ["Ga", 0.1617, 0.8219, 0.6103], ["Ga", 0.9935, 0.9944, 0.6115], ["Ga", 0.1611, 0.3216, 0.6124], ["Ga", 0.3324, 0.6573, 0.6078], ["Ga", 0.3285, 0.1557, 0.612], ["Ga", 0.4917, 0.4903, 0.6091], ["Ga", 0.6615, 0.8235, 0.6097], ["Ga", 0.489, 0.9854, 0.6112], ["Ga", 0.654, 0.3188, 0.6145], ["Ga", 0.8196, 0.6537, 0.6117], ["Ga", 0.8217, 0.1555, 0.6136], ["N", 0.1625, 0.6572, 0.5953], ["N", 0.3269, 0.9884, 0.596], ["N", 0.1622, 0.1585, 0.5972], ["N", 0.3229, 0.4862, 0.5956], ["N", 0.4972, 0.8262, 0.5955], ["N", 0.4954, 0.3232, 0.597], ["N", 0.6584, 0.6577, 0.5954], ["N", 0.8287, 0.9959, 0.5971], ["N", 0.6582, 0.1573, 0.5985], ["N", 0.8243, 0.4873, 0.5982], ["N", 0.9916, 0.8229, 0.5982], ["N", 0.9919, 0.3218, 0.5983], ["Ga", 0.1677, 0.6675, 0.5528], ["Ga", 0.3332, 0.9992, 0.5542], ["Ga", 0.1668, 0.1656, 0.5548], ["Ga", 0.3321, 0.4976, 0.5538], ["Ga", 0.5006, 0.8337, 0.5536], ["Ga", 0.4995, 0.3314, 0.5547], ["Ga", 0.6655, 0.6659, 0.5537], ["Ga", 0.8331, 0.9999, 0.5546], ["Ga", 0.6657, 0.1658, 0.5554], ["Ga", 0.8297, 0.4983, 0.5541], ["Ga", 0.9989, 0.8324, 0.5551], ["Ga", 0.9993, 0.3295, 0.5541], ["N", 0.0, 0.5, 0.5402], ["N", 0.1667, 0.8333, 0.5402], ["N", 0.0, 0.0, 0.5402], ["N", 0.1667, 0.3333, 0.5402], ["N", 0.3333, 0.6667, 0.5402], ["N", 0.3333, 0.1667, 0.5402], ["N", 0.5, 0.5, 0.5402], ["N", 0.6667, 0.8333, 0.5402], ["N", 0.5, 0.0, 0.5402], ["N", 0.6667, 0.3333, 0.5402], ["N", 0.8333, 0.6667, 0.5402], ["N", 0.8333, 0.1667, 0.5402], ["Ga", 0.0, 0.5, 0.4976], ["Ga", 0.1667, 0.8333, 0.4976], ["Ga", 0.0, 0.0, 0.4976], ["Ga", 0.1667, 0.3333, 0.4976], ["Ga", 0.3333, 0.6667, 0.4976], ["Ga", 0.3333, 0.1667, 0.4976], ["Ga", 0.5, 0.5, 0.4976], ["Ga", 0.6667, 0.8333, 0.4976], ["Ga", 0.5, 0.0, 0.4976], ["Ga", 0.6667, 0.3333, 0.4976], ["Ga", 0.8333, 0.6667, 0.4976], ["Ga", 0.8333, 0.1667, 0.4976], ["N", 0.1667, 0.6667, 0.4837], ["N", 0.3333, 1.0, 0.4837], ["N", 0.1667, 0.1667, 0.4837], ["N", 0.3333, 0.5, 0.4837], ["N", 0.5, 0.8333, 0.4837], ["N", 0.5, 0.3333, 0.4837], ["N", 0.6667, 0.6667, 0.4837], ["N", 0.8333, 1.0, 0.4837], ["N", 0.6667, 0.1667, 0.4837], ["N", 0.8333, 0.5, 0.4837], ["N", 0.0, 0.8333, 0.4837], ["N", 1.0, 0.3333, 0.4837], ["Ga", 0.1667, 0.6667, 0.4411], ["Ga", 0.3333, 1.0, 0.4411], ["Ga", 0.1667, 0.1667, 0.4411], ["Ga", 0.3333, 0.5, 0.4411], ["Ga", 0.5, 0.8333, 0.4411], ["Ga", 0.5, 0.3333, 0.4411], ["Ga", 0.6667, 0.6667, 0.4411], ["Ga", 0.8333, 1.0, 0.4411], ["Ga", 0.6667, 0.1667, 0.4411], ["Ga", 0.8333, 0.5, 0.4411], ["Ga", 0.0, 0.8333, 0.4411], ["Ga", 1.0, 0.3333, 0.4411], ["N", 0.0, 0.5, 0.4271], ["N", 0.1667, 0.8333, 0.4271], ["N", 0.0, 0.0, 0.4271], ["N", 0.1667, 0.3333, 0.4271], ["N", 0.3333, 0.6667, 0.4271], ["N", 0.3333, 0.1667, 0.4271], ["N", 0.5, 0.5, 0.4271], ["N", 0.6667, 0.8333, 0.4271], ["N", 0.5, 0.0, 0.4271], ["N", 0.6667, 0.3333, 0.4271], ["N", 0.8333, 0.6667, 0.4271], ["N", 0.8333, 0.1667, 0.4271], ["Ga", 0.0, 0.5, 0.3846], ["Ga", 0.1667, 0.8333, 0.3846], ["Ga", 0.0, 0.0, 0.3846], ["Ga", 0.1667, 0.3333, 0.3846], ["Ga", 0.3333, 0.6667, 0.3846], ["Ga", 0.3333, 0.1667, 0.3846], ["Ga", 0.5, 0.5, 0.3846], ["Ga", 0.6667, 0.8333, 0.3846], ["Ga", 0.5, 0.0, 0.3846], ["Ga", 0.6667, 0.3333, 0.3846], ["Ga", 0.8333, 0.6667, 0.3846], ["Ga", 0.8333, 0.1667, 0.3846], ["N", 0.1667, 0.6667, 0.3706], ["N", 0.3333, 1.0, 0.3706], ["N", 0.1667, 0.1667, 0.3706], ["N", 0.3333, 0.5, 0.3706], ["N", 0.5, 0.8333, 0.3706], ["N", 0.5, 0.3333, 0.3706], ["N", 0.6667, 0.6667, 0.3706], ["N", 0.8333, 1.0, 0.3706], ["N", 0.6667, 0.1667, 0.3706], ["N", 0.8333, 0.5, 0.3706], ["N", 0.0, 0.8333, 0.3706], ["N", 1.0, 0.3333, 0.3706], ["H", 0.3333, 1.0, 0.3484], ["H", 0.1667, 0.1667, 0.3484], ["H", 0.3333, 0.5, 0.3484], ["H", 0.5, 0.8333, 0.3484], ["H", 0.6667, 0.6667, 0.3484], ["H", 0.6667, 0.1667, 0.3484], ["H", 0.8333, 0.5, 0.3484], ["H", 0.0, 0.8333, 0.3484], ["H", 1.0, 0.3333, 0.3484], ["Ga", 0.0138, 0.5092, 0.0006], ["Ga", 0.1764, 0.8413, 0.0011], ["Ga", 0.0099, 0.0095, 0.0001], ["Ga", 0.1743, 0.3413, 0.9986], ["Ga", 0.3432, 0.6749, 0.0004], ["Ga", 0.3419, 0.1762, 0.0001], ["Ga", 0.5099, 0.5079, 0.9995], ["Ga", 0.6746, 0.8405, 0.0006], ["Ga", 0.5109, 0.0095, 0.0008], ["Ga", 0.6745, 0.3393, 0.9997], ["Ga", 0.8426, 0.6775, 0.0013], ["Ga", 0.8431, 0.179, 0.9998], ["N", 0.1759, 0.6756, 0.0146], ["N", 0.3412, 0.0082, 0.014], ["N", 0.175, 0.1757, 0.0138], ["N", 0.3416, 0.5061, 0.0131], ["N", 0.5089, 0.8417, 0.0141], ["N", 0.5085, 0.341, 0.0139], ["N", 0.6742, 0.6735, 0.0146], ["N", 0.842, 0.01, 0.0134], ["N", 0.6768, 0.1755, 0.0146], ["N", 0.8436, 0.5086, 0.0132], ["N", 0.0098, 0.8427, 0.0143], ["N", 0.0095, 0.3418, 0.0142], ["Ga", 0.1677, 0.6677, 0.0568], ["Ga", 0.3344, 0.0013, 0.0565], ["Ga", 0.1679, 0.1681, 0.0563], ["Ga", 0.3343, 0.5003, 0.056], ["Ga", 0.5011, 0.8344, 0.0565], ["Ga", 0.5012, 0.3344, 0.0563], ["Ga", 0.6672, 0.6672, 0.0567], ["Ga", 0.8346, 0.0015, 0.0562], ["Ga", 0.6682, 0.1679, 0.0567], ["Ga", 0.8346, 0.5008, 0.0561], ["Ga", 0.0014, 0.8347, 0.0568], ["Ga", 0.0014, 0.3341, 0.0565], ["N", 0.0, 0.5, 0.0705], ["N", 0.1667, 0.8333, 0.0705], ["N", 0.0, 0.0, 0.0705], ["N", 0.1667, 0.3333, 0.0705], ["N", 0.3333, 0.6667, 0.0705], ["N", 0.3333, 0.1667, 0.0705], ["N", 0.5, 0.5, 0.0705], ["N", 0.6667, 0.8333, 0.0705], ["N", 0.5, 0.0, 0.0705], ["N", 0.6667, 0.3333, 0.0705], ["N", 0.8333, 0.6667, 0.0705], ["N", 0.8333, 0.1667, 0.0705], ["Ga", 0.0, 0.5, 0.1131], ["Ga", 0.1667, 0.8333, 0.1131], ["Ga", 0.0, 0.0, 0.1131], ["Ga", 0.1667, 0.3333, 0.1131], ["Ga", 0.3333, 0.6667, 0.1131], ["Ga", 0.3333, 0.1667, 0.1131], ["Ga", 0.5, 0.5, 0.1131], ["Ga", 0.6667, 0.8333, 0.1131], ["Ga", 0.5, 0.0, 0.1131], ["Ga", 0.6667, 0.3333, 0.1131], ["Ga", 0.8333, 0.6667, 0.1131], ["Ga", 0.8333, 0.1667, 0.1131], ["N", 0.1667, 0.6667, 0.127], ["N", 0.3333, 1.0, 0.127], ["N", 0.1667, 0.1667, 0.127], ["N", 0.3333, 0.5, 0.127], ["N", 0.5, 0.8333, 0.127], ["N", 0.5, 0.3333, 0.127], ["N", 0.6667, 0.6667, 0.127], ["N", 0.8333, 1.0, 0.127], ["N", 0.6667, 0.1667, 0.127], ["N", 0.8333, 0.5, 0.127], ["N", 0.0, 0.8333, 0.127], ["N", 1.0, 0.3333, 0.127], ["Ga", 0.1667, 0.6667, 0.1696], ["Ga", 0.3333, 1.0, 0.1696], ["Ga", 0.1667, 0.1667, 0.1696], ["Ga", 0.3333, 0.5, 0.1696], ["Ga", 0.5, 0.8333, 0.1696], ["Ga", 0.5, 0.3333, 0.1696], ["Ga", 0.6667, 0.6667, 0.1696], ["Ga", 0.8333, 1.0, 0.1696], ["Ga", 0.6667, 0.1667, 0.1696], ["Ga", 0.8333, 0.5, 0.1696], ["Ga", 0.0, 0.8333, 0.1696], ["Ga", 1.0, 0.3333, 0.1696], ["N", 0.0, 0.5, 0.1835], ["N", 0.1667, 0.8333, 0.1835], ["N", 0.0, 0.0, 0.1835], ["N", 0.1667, 0.3333, 0.1835], ["N", 0.3333, 0.6667, 0.1835], ["N", 0.3333, 0.1667, 0.1835], ["N", 0.5, 0.5, 0.1835], ["N", 0.6667, 0.8333, 0.1835], ["N", 0.5, 0.0, 0.1835], ["N", 0.6667, 0.3333, 0.1835], ["N", 0.8333, 0.6667, 0.1835], ["N", 0.8333, 0.1667, 0.1835], ["Ga", 0.0, 0.5, 0.2261], ["Ga", 0.1667, 0.8333, 0.2261], ["Ga", 0.0, 0.0, 0.2261], ["Ga", 0.1667, 0.3333, 0.2261], ["Ga", 0.3333, 0.6667, 0.2261], ["Ga", 0.3333, 0.1667, 0.2261], ["Ga", 0.5, 0.5, 0.2261], ["Ga", 0.6667, 0.8333, 0.2261], ["Ga", 0.5, 0.0, 0.2261], ["Ga", 0.6667, 0.3333, 0.2261], ["Ga", 0.8333, 0.6667, 0.2261], ["Ga", 0.8333, 0.1667, 0.2261], ["N", 0.1667, 0.6667, 0.24], ["N", 0.3333, 1.0, 0.24], ["N", 0.1667, 0.1667, 0.24], ["N", 0.3333, 0.5, 0.24], ["N", 0.5, 0.8333, 0.24], ["N", 0.5, 0.3333, 0.24], ["N", 0.6667, 0.6667, 0.24], ["N", 0.8333, 1.0, 0.24], ["N", 0.6667, 0.1667, 0.24], ["N", 0.8333, 0.5, 0.24], ["N", 0.0, 0.8333, 0.24], ["N", 1.0, 0.3333, 0.24], ["H", 0.3333, 1.0, 0.2622], ["H", 0.1667, 0.1667, 0.2622], ["H", 0.3333, 0.5, 0.2622], ["H", 0.5, 0.8333, 0.2622], ["H", 0.6667, 0.6667, 0.2622], ["H", 0.6667, 0.1667, 0.2622], ["H", 0.8333, 0.5, 0.2622], ["H", 0.0, 0.8333, 0.2622], ["H", 1.0, 0.3333, 0.2622], ["O", 0.1997, 0.0275, 0.9137], ["Mg", 0.2998, 0.4849, 0.6713], ["O", 0.5417, 0.0512, 0.8603], ["O", 0.1965, 0.5247, 0.9075], ["Hf", 0.7608, 0.2804, 0.6923], ["Hf", 0.6204, 0.2269, 0.8361], ["Mg", 0.4149, 0.9201, 0.7342], ["O", 0.0168, 0.6837, 0.9163], ["Hf", 0.6581, 0.7098, 0.8447], ["O", 0.2438, 0.7062, 0.8116], ["O", 0.1419, 0.3099, 0.653], ["Hf", 0.4757, 0.6978, 0.7826], ["O", 0.7491, 0.2893, 0.7381], ["Mg", 0.5319, 0.6648, 0.7156], ["O", 0.7668, 0.6249, 0.6496], ["O", 0.6888, 0.3496, 0.9599], ["Mg", 0.4531, 0.1133, 0.6761], ["Hf", 0.6456, 0.9589, 0.6755], ["Hf", 0.7824, 0.0101, 0.8119], ["Mg", 0.3758, 0.2012, 0.8841], ["O", 0.7721, 0.0127, 0.769], ["O", 0.5419, 0.5208, 0.9595], ["O", 0.3367, 0.6877, 0.9613], ["O", 0.7185, 0.53, 0.9139], ["O", 0.0981, 0.4602, 0.7721], ["O", 0.876, 0.391, 0.9123], ["O", 0.6279, 0.3009, 0.6555], ["O", 0.1883, 0.8507, 0.959], ["Mg", 0.696, 0.1364, 0.7658], ["Hf", 0.3104, 0.2813, 0.7255], ["O", 0.0279, 0.9734, 0.8594], ["O", 0.7372, 0.5313, 0.7523], ["O", 0.4339, 0.3628, 0.7627], ["O", 0.5946, 0.3207, 0.7981], ["O", 0.9437, 0.3019, 0.6976], ["O", 0.3597, 0.8624, 0.9115], ["O", 0.8248, 0.9869, 0.6998], ["Hf", 0.3789, 0.5236, 0.8891], ["O", 0.1502, 0.4468, 0.8444], ["O", 0.3558, 0.7402, 0.7582], ["O", 0.1584, 0.0987, 0.6994], ["O", 0.3963, 0.7139, 0.8676], ["Mg", 0.859, 0.5174, 0.9448], ["O", 0.4948, 0.0945, 0.7615], ["Hf", 0.6011, 0.4749, 0.6766], ["O", 0.8476, 0.8434, 0.8134], ["Mg", 0.0822, 0.4478, 0.7245], ["Hf", 0.5509, 0.9152, 0.885], ["Hf", 0.0185, 0.1713, 0.6839], ["O", 0.7692, 0.3851, 0.8558], ["O", 0.8611, 0.695, 0.9604], ["O", 0.1474, 0.3056, 0.7182], ["O", 0.989, 0.9944, 0.652], ["O", 0.7017, 0.6623, 0.7009], ["Mg", 0.1455, 0.9615, 0.6658], ["O", 0.5572, 0.6779, 0.903], ["O", 0.5224, 0.0437, 0.9616], ["O", 0.4785, 0.9545, 0.6516], ["Mg", 0.189, 0.1929, 0.9358], ["Mg", 0.6879, 0.1915, 0.9353], ["O", 0.4889, 0.8138, 0.7019], ["O", 0.6255, 0.7282, 0.7544], ["O", 0.9676, 0.68, 0.7968], ["O", 0.4632, 0.4682, 0.6483], ["Hf", 0.2076, 0.6846, 0.9337], ["O", 0.2247, 0.1078, 0.7531], ["O", 0.9955, 0.8145, 0.6946], ["Hf", 0.8572, 0.5382, 0.884], ["Mg", 0.9049, 0.0053, 0.8839], ["Hf", 0.2087, 0.6427, 0.8505], ["Hf", 0.4574, 0.3913, 0.8115], ["O", 0.5876, 0.8181, 0.8149], ["O", 0.1593, 0.3329, 0.9585], ["O", 0.4974, 0.284, 0.7096], ["O", 0.3363, 0.6505, 0.647], ["O", 0.9219, 0.8253, 0.7479], ["O", 0.2507, 0.2645, 0.8115], ["Mg", 0.1125, 0.0926, 0.826], ["Hf", 0.685, 0.6842, 0.9356], ["O", 0.5062, 0.1896, 0.9126], ["O", 0.7245, 0.9147, 0.8606], ["O", 0.3541, 0.5104, 0.7979], ["O", 0.1652, 0.7985, 0.6498], ["O", 0.4769, 0.5193, 0.852], ["Mg", 0.8277, 0.8122, 0.6704], ["Hf", 0.0072, 0.811, 0.836], ["O", 0.6746, 0.8312, 0.6496], ["O", 0.4512, 0.2532, 0.8449], ["O", 0.8551, 0.1963, 0.9588], ["O", 0.2164, 0.8672, 0.7582], ["Hf", 0.8031, 0.6884, 0.7808], ["O", 0.3507, 0.3437, 0.9056], ["Mg", 0.3045, 0.0344, 0.7824], ["O", 0.5998, 0.091, 0.6998], ["Hf", 0.1335, 0.9375, 0.7276], ["O", 0.4245, 0.4737, 0.7025], ["O", 0.8002, 0.1465, 0.6546], ["O", 0.0501, 0.6763, 0.8598], ["Hf", 0.5885, 0.3141, 0.7523], ["O", 0.1729, 0.959, 0.8151], ["O", 0.35, 0.1866, 0.9596], ["Hf", 0.0269, 0.8636, 0.9328], ["Mg", 0.7953, 0.9049, 0.7387], ["O", 0.6283, 0.5959, 0.8064], ["O", 0.0349, 0.5195, 0.9596], ["O", 0.0214, 0.0128, 0.9598], ["Hf", 0.144, 0.3689, 0.8053], ["O", 0.8082, 0.6729, 0.8591], ["O", 0.9839, 0.165, 0.8157], ["O", 0.3171, 0.1167, 0.6502], ["O", 0.7103, 0.1439, 0.8096], ["Hf", 0.8736, 0.6377, 0.7176], ["Hf", 0.2957, 0.7617, 0.6756], ["Hf", 0.1401, 0.6701, 0.7727], ["O", 0.6952, 0.8385, 0.961], ["Hf", 0.3702, 0.0282, 0.9364], ["O", 0.0243, 0.6099, 0.7352], ["Hf", 0.0165, 0.3395, 0.9309], ["Mg", 0.8349, 0.0162, 0.9408], ["O", 0.859, 0.8601, 0.9147], ["Mg", 0.5315, 0.3563, 0.9379], ["O", 0.2923, 0.9314, 0.7021], ["O", 0.6919, 0.0278, 0.9136], ["O", 0.2123, 0.5855, 0.6964], ["O", 0.0021, 0.171, 0.9114], ["O", 0.7855, 0.4722, 0.6935]]}, "structure_after_r2scan": {"lattice_angstrom": [[9.567, 5.524, 0.0], [-9.567, 5.524, 0.0], [0.0, 0.0, 45.947]], "sites_fractional": [["Ga", 0.995, 0.4938, 0.6037], ["Ga", 0.1617, 0.8243, 0.6105], ["Ga", 0.9932, 0.9964, 0.6115], ["Ga", 0.1609, 0.324, 0.6123], ["Ga", 0.3317, 0.6595, 0.608], ["Ga", 0.3283, 0.1578, 0.612], ["Ga", 0.4916, 0.4925, 0.6091], ["Ga", 0.6611, 0.8255, 0.6098], ["Ga", 0.4892, 0.9876, 0.6111], ["Ga", 0.6539, 0.3211, 0.6146], ["Ga", 0.8193, 0.6559, 0.6118], ["Ga", 0.8227, 0.1571, 0.6133], ["N", 0.1621, 0.6594, 0.5954], ["N", 0.327, 0.9906, 0.5961], ["N", 0.1621, 0.1606, 0.5973], ["N", 0.3228, 0.4888, 0.5957], ["N", 0.4968, 0.828, 0.5956], ["N", 0.4954, 0.3253, 0.5971], ["N", 0.6581, 0.6597, 0.5954], ["N", 0.8284, 0.9969, 0.5968], ["N", 0.6586, 0.1594, 0.5985], ["N", 0.8242, 0.4893, 0.5983], ["N", 0.9915, 0.8249, 0.5983], ["N", 0.992, 0.3238, 0.598], ["Ga", 0.1676, 0.6678, 0.553], ["Ga", 0.3332, 0.9995, 0.5543], ["Ga", 0.1667, 0.1659, 0.5549], ["Ga", 0.332, 0.498, 0.5539], ["Ga", 0.5006, 0.8338, 0.5538], ["Ga", 0.4994, 0.3316, 0.5548], ["Ga", 0.6654, 0.6663, 0.5538], ["Ga", 0.833, 0.9999, 0.5546], ["Ga", 0.6655, 0.166, 0.5555], ["Ga", 0.8296, 0.4985, 0.5543], ["Ga", 0.9988, 0.8327, 0.5552], ["Ga", 0.9993, 0.3298, 0.5542], ["N", 0.0, 0.5, 0.5402], ["N", 0.1667, 0.8333, 0.5402], ["N", 0.0, 0.0, 0.5402], ["N", 0.1667, 0.3333, 0.5402], ["N", 0.3333, 0.6667, 0.5402], ["N", 0.3333, 0.1667, 0.5402], ["N", 0.5, 0.5, 0.5402], ["N", 0.6667, 0.8333, 0.5402], ["N", 0.5, 0.0, 0.5402], ["N", 0.6667, 0.3333, 0.5402], ["N", 0.8333, 0.6667, 0.5402], ["N", 0.8333, 0.1667, 0.5402], ["Ga", 0.0, 0.5, 0.4976], ["Ga", 0.1667, 0.8333, 0.4976], ["Ga", 0.0, 0.0, 0.4976], ["Ga", 0.1667, 0.3333, 0.4976], ["Ga", 0.3333, 0.6667, 0.4976], ["Ga", 0.3333, 0.1667, 0.4976], ["Ga", 0.5, 0.5, 0.4976], ["Ga", 0.6667, 0.8333, 0.4976], ["Ga", 0.5, 0.0, 0.4976], ["Ga", 0.6667, 0.3333, 0.4976], ["Ga", 0.8333, 0.6667, 0.4976], ["Ga", 0.8333, 0.1667, 0.4976], ["N", 0.1667, 0.6667, 0.4837], ["N", 0.3333, 1.0, 0.4837], ["N", 0.1667, 0.1667, 0.4837], ["N", 0.3333, 0.5, 0.4837], ["N", 0.5, 0.8333, 0.4837], ["N", 0.5, 0.3333, 0.4837], ["N", 0.6667, 0.6667, 0.4837], ["N", 0.8333, 1.0, 0.4837], ["N", 0.6667, 0.1667, 0.4837], ["N", 0.8333, 0.5, 0.4837], ["N", 0.0, 0.8333, 0.4837], ["N", 1.0, 0.3333, 0.4837], ["Ga", 0.1667, 0.6667, 0.4411], ["Ga", 0.3333, 1.0, 0.4411], ["Ga", 0.1667, 0.1667, 0.4411], ["Ga", 0.3333, 0.5, 0.4411], ["Ga", 0.5, 0.8333, 0.4411], ["Ga", 0.5, 0.3333, 0.4411], ["Ga", 0.6667, 0.6667, 0.4411], ["Ga", 0.8333, 1.0, 0.4411], ["Ga", 0.6667, 0.1667, 0.4411], ["Ga", 0.8333, 0.5, 0.4411], ["Ga", 0.0, 0.8333, 0.4411], ["Ga", 1.0, 0.3333, 0.4411], ["N", 0.0, 0.5, 0.4271], ["N", 0.1667, 0.8333, 0.4271], ["N", 0.0, 0.0, 0.4271], ["N", 0.1667, 0.3333, 0.4271], ["N", 0.3333, 0.6667, 0.4271], ["N", 0.3333, 0.1667, 0.4271], ["N", 0.5, 0.5, 0.4271], ["N", 0.6667, 0.8333, 0.4271], ["N", 0.5, 0.0, 0.4271], ["N", 0.6667, 0.3333, 0.4271], ["N", 0.8333, 0.6667, 0.4271], ["N", 0.8333, 0.1667, 0.4271], ["Ga", 0.0, 0.5, 0.3846], ["Ga", 0.1667, 0.8333, 0.3846], ["Ga", 0.0, 0.0, 0.3846], ["Ga", 0.1667, 0.3333, 0.3846], ["Ga", 0.3333, 0.6667, 0.3846], ["Ga", 0.3333, 0.1667, 0.3846], ["Ga", 0.5, 0.5, 0.3846], ["Ga", 0.6667, 0.8333, 0.3846], ["Ga", 0.5, 0.0, 0.3846], ["Ga", 0.6667, 0.3333, 0.3846], ["Ga", 0.8333, 0.6667, 0.3846], ["Ga", 0.8333, 0.1667, 0.3846], ["N", 0.1667, 0.6667, 0.3706], ["N", 0.3333, 1.0, 0.3706], ["N", 0.1667, 0.1667, 0.3706], ["N", 0.3333, 0.5, 0.3706], ["N", 0.5, 0.8333, 0.3706], ["N", 0.5, 0.3333, 0.3706], ["N", 0.6667, 0.6667, 0.3706], ["N", 0.8333, 1.0, 0.3706], ["N", 0.6667, 0.1667, 0.3706], ["N", 0.8333, 0.5, 0.3706], ["N", 0.0, 0.8333, 0.3706], ["N", 1.0, 0.3333, 0.3706], ["H", 0.3333, 1.0, 0.3484], ["H", 0.1667, 0.1667, 0.3484], ["H", 0.3333, 0.5, 0.3484], ["H", 0.5, 0.8333, 0.3484], ["H", 0.6667, 0.6667, 0.3484], ["H", 0.6667, 0.1667, 0.3484], ["H", 0.8333, 0.5, 0.3484], ["H", 0.0, 0.8333, 0.3484], ["H", 1.0, 0.3333, 0.3484], ["Ga", 0.0112, 0.5087, 0.0004], ["Ga", 0.1739, 0.841, 0.001], ["Ga", 0.0076, 0.0091, 0.0], ["Ga", 0.1716, 0.3409, 0.9985], ["Ga", 0.3407, 0.6747, 0.0001], ["Ga", 0.3395, 0.1758, 0.0002], ["Ga", 0.5076, 0.5075, 0.9995], ["Ga", 0.6725, 0.8401, 0.0005], ["Ga", 0.5085, 0.0094, 0.0007], ["Ga", 0.672, 0.3388, 0.9996], ["Ga", 0.8402, 0.6773, 0.0011], ["Ga", 0.8408, 0.1786, 0.9997], ["N", 0.1738, 0.6753, 0.0145], ["N", 0.3391, 0.0078, 0.014], ["N", 0.1728, 0.1756, 0.0138], ["N", 0.3394, 0.5059, 0.0129], ["N", 0.5068, 0.8413, 0.0139], ["N", 0.5065, 0.3407, 0.0139], ["N", 0.6724, 0.6734, 0.0145], ["N", 0.8401, 0.0098, 0.0133], ["N", 0.6748, 0.1752, 0.0145], ["N", 0.8415, 0.5084, 0.0131], ["N", 0.0077, 0.8423, 0.0142], ["N", 0.0073, 0.3416, 0.0141], ["Ga", 0.1674, 0.6676, 0.0567], ["Ga", 0.3341, 0.0012, 0.0565], ["Ga", 0.1676, 0.1682, 0.0562], ["Ga", 0.3339, 0.5002, 0.0558], ["Ga", 0.5008, 0.8343, 0.0564], ["Ga", 0.501, 0.3344, 0.0563], ["Ga", 0.667, 0.6671, 0.0567], ["Ga", 0.8343, 0.0016, 0.0561], ["Ga", 0.668, 0.1679, 0.0566], ["Ga", 0.8343, 0.5008, 0.056], ["Ga", 0.0011, 0.8346, 0.0566], ["Ga", 0.001, 0.3341, 0.0564], ["N", 0.0, 0.5, 0.0705], ["N", 0.1667, 0.8333, 0.0705], ["N", 0.0, 0.0, 0.0705], ["N", 0.1667, 0.3333, 0.0705], ["N", 0.3333, 0.6667, 0.0705], ["N", 0.3333, 0.1667, 0.0705], ["N", 0.5, 0.5, 0.0705], ["N", 0.6667, 0.8333, 0.0705], ["N", 0.5, 0.0, 0.0705], ["N", 0.6667, 0.3333, 0.0705], ["N", 0.8333, 0.6667, 0.0705], ["N", 0.8333, 0.1667, 0.0705], ["Ga", 0.0, 0.5, 0.1131], ["Ga", 0.1667, 0.8333, 0.1131], ["Ga", 0.0, 0.0, 0.1131], ["Ga", 0.1667, 0.3333, 0.1131], ["Ga", 0.3333, 0.6667, 0.1131], ["Ga", 0.3333, 0.1667, 0.1131], ["Ga", 0.5, 0.5, 0.1131], ["Ga", 0.6667, 0.8333, 0.1131], ["Ga", 0.5, 0.0, 0.1131], ["Ga", 0.6667, 0.3333, 0.1131], ["Ga", 0.8333, 0.6667, 0.1131], ["Ga", 0.8333, 0.1667, 0.1131], ["N", 0.1667, 0.6667, 0.127], ["N", 0.3333, 1.0, 0.127], ["N", 0.1667, 0.1667, 0.127], ["N", 0.3333, 0.5, 0.127], ["N", 0.5, 0.8333, 0.127], ["N", 0.5, 0.3333, 0.127], ["N", 0.6667, 0.6667, 0.127], ["N", 0.8333, 1.0, 0.127], ["N", 0.6667, 0.1667, 0.127], ["N", 0.8333, 0.5, 0.127], ["N", 0.0, 0.8333, 0.127], ["N", 1.0, 0.3333, 0.127], ["Ga", 0.1667, 0.6667, 0.1696], ["Ga", 0.3333, 1.0, 0.1696], ["Ga", 0.1667, 0.1667, 0.1696], ["Ga", 0.3333, 0.5, 0.1696], ["Ga", 0.5, 0.8333, 0.1696], ["Ga", 0.5, 0.3333, 0.1696], ["Ga", 0.6667, 0.6667, 0.1696], ["Ga", 0.8333, 1.0, 0.1696], ["Ga", 0.6667, 0.1667, 0.1696], ["Ga", 0.8333, 0.5, 0.1696], ["Ga", 0.0, 0.8333, 0.1696], ["Ga", 1.0, 0.3333, 0.1696], ["N", 0.0, 0.5, 0.1835], ["N", 0.1667, 0.8333, 0.1835], ["N", 0.0, 0.0, 0.1835], ["N", 0.1667, 0.3333, 0.1835], ["N", 0.3333, 0.6667, 0.1835], ["N", 0.3333, 0.1667, 0.1835], ["N", 0.5, 0.5, 0.1835], ["N", 0.6667, 0.8333, 0.1835], ["N", 0.5, 0.0, 0.1835], ["N", 0.6667, 0.3333, 0.1835], ["N", 0.8333, 0.6667, 0.1835], ["N", 0.8333, 0.1667, 0.1835], ["Ga", 0.0, 0.5, 0.2261], ["Ga", 0.1667, 0.8333, 0.2261], ["Ga", 0.0, 0.0, 0.2261], ["Ga", 0.1667, 0.3333, 0.2261], ["Ga", 0.3333, 0.6667, 0.2261], ["Ga", 0.3333, 0.1667, 0.2261], ["Ga", 0.5, 0.5, 0.2261], ["Ga", 0.6667, 0.8333, 0.2261], ["Ga", 0.5, 0.0, 0.2261], ["Ga", 0.6667, 0.3333, 0.2261], ["Ga", 0.8333, 0.6667, 0.2261], ["Ga", 0.8333, 0.1667, 0.2261], ["N", 0.1667, 0.6667, 0.24], ["N", 0.3333, 1.0, 0.24], ["N", 0.1667, 0.1667, 0.24], ["N", 0.3333, 0.5, 0.24], ["N", 0.5, 0.8333, 0.24], ["N", 0.5, 0.3333, 0.24], ["N", 0.6667, 0.6667, 0.24], ["N", 0.8333, 1.0, 0.24], ["N", 0.6667, 0.1667, 0.24], ["N", 0.8333, 0.5, 0.24], ["N", 0.0, 0.8333, 0.24], ["N", 1.0, 0.3333, 0.24], ["H", 0.3333, 1.0, 0.2622], ["H", 0.1667, 0.1667, 0.2622], ["H", 0.3333, 0.5, 0.2622], ["H", 0.5, 0.8333, 0.2622], ["H", 0.6667, 0.6667, 0.2622], ["H", 0.6667, 0.1667, 0.2622], ["H", 0.8333, 0.5, 0.2622], ["H", 0.0, 0.8333, 0.2622], ["H", 1.0, 0.3333, 0.2622], ["O", 0.194, 0.0277, 0.9135], ["Mg", 0.2962, 0.4893, 0.6715], ["O", 0.526, 0.0485, 0.8603], ["O", 0.1883, 0.5244, 0.9073], ["Hf", 0.7582, 0.2888, 0.6939], ["Hf", 0.6058, 0.2258, 0.8363], ["Mg", 0.4033, 0.9201, 0.7359], ["O", 0.0098, 0.6828, 0.9162], ["Hf", 0.6466, 0.7095, 0.8453], ["O", 0.23, 0.7042, 0.8129], ["O", 0.1404, 0.3144, 0.6528], ["Hf", 0.4688, 0.6971, 0.7829], ["O", 0.7435, 0.2945, 0.739], ["Mg", 0.5291, 0.6693, 0.716], ["O", 0.7654, 0.6294, 0.6496], ["O", 0.6824, 0.3494, 0.9598], ["Mg", 0.453, 0.1191, 0.6764], ["Hf", 0.6467, 0.9651, 0.6756], ["Hf", 0.7715, 0.0119, 0.8128], ["Mg", 0.3608, 0.1936, 0.8844], ["O", 0.7649, 0.0159, 0.7698], ["O", 0.5372, 0.5211, 0.9595], ["O", 0.3297, 0.6861, 0.961], ["O", 0.7118, 0.5294, 0.9142], ["O", 0.0883, 0.4625, 0.7732], ["O", 0.8687, 0.3894, 0.9122], ["O", 0.6285, 0.3062, 0.6556], ["O", 0.1823, 0.8508, 0.9591], ["Mg", 0.6882, 0.1395, 0.7666], ["Hf", 0.3057, 0.2853, 0.7253], ["O", 0.0211, 0.9725, 0.8596], ["O", 0.7308, 0.5351, 0.7528], ["O", 0.4276, 0.3693, 0.7624], ["O", 0.5824, 0.3215, 0.7986], ["O", 0.9411, 0.3102, 0.6972], ["O", 0.3505, 0.8616, 0.9114], ["O", 0.8241, 0.9924, 0.7], ["Hf", 0.37, 0.5202, 0.8889], ["O", 0.1474, 0.4484, 0.8457], ["O", 0.3491, 0.7411, 0.7591], ["O", 0.155, 0.1034, 0.6994], ["O", 0.3923, 0.7144, 0.8678], ["Mg", 0.8526, 0.5167, 0.9445], ["O", 0.4879, 0.0977, 0.7618], ["Hf", 0.5991, 0.481, 0.6767], ["O", 0.8373, 0.8447, 0.8141], ["Mg", 0.0793, 0.4547, 0.7249], ["Hf", 0.5408, 0.9163, 0.8848], ["Hf", 0.0138, 0.1768, 0.6835], ["O", 0.7551, 0.3815, 0.8563], ["O", 0.8558, 0.6949, 0.9603], ["O", 0.1443, 0.3123, 0.7177], ["O", 0.9879, 0.9974, 0.6519], ["O", 0.6985, 0.6682, 0.701], ["Mg", 0.145, 0.9667, 0.6663], ["O", 0.5525, 0.6719, 0.9019], ["O", 0.516, 0.0432, 0.9616], ["O", 0.4797, 0.9599, 0.6515], ["Mg", 0.1821, 0.1914, 0.9361], ["Mg", 0.6815, 0.1924, 0.9349], ["O", 0.489, 0.8187, 0.7018], ["O", 0.6227, 0.732, 0.755], ["O", 0.9561, 0.682, 0.7967], ["O", 0.4626, 0.4735, 0.6481], ["Hf", 0.1998, 0.684, 0.9336], ["O", 0.2204, 0.1129, 0.7532], ["O", 0.9932, 0.8186, 0.6949], ["Hf", 0.8478, 0.5375, 0.8836], ["Mg", 0.8976, 0.0053, 0.8835], ["Hf", 0.2015, 0.6427, 0.8518], ["Hf", 0.4448, 0.3915, 0.8118], ["O", 0.5773, 0.8191, 0.8151], ["O", 0.1516, 0.3312, 0.9585], ["O", 0.4941, 0.2882, 0.7097], ["O", 0.3316, 0.6537, 0.6471], ["O", 0.916, 0.8304, 0.7483], ["O", 0.2381, 0.2626, 0.81], ["Mg", 0.1018, 0.0915, 0.8257], ["Hf", 0.679, 0.6836, 0.9353], ["O", 0.4984, 0.189, 0.9125], ["O", 0.7151, 0.9161, 0.8608], ["O", 0.343, 0.5114, 0.7986], ["O", 0.1665, 0.805, 0.65], ["O", 0.4651, 0.5159, 0.8518], ["Mg", 0.8263, 0.8166, 0.6705], ["Hf", 0.9969, 0.8091, 0.8358], ["O", 0.6725, 0.8352, 0.6496], ["O", 0.4353, 0.2496, 0.845], ["O", 0.8487, 0.1958, 0.9588], ["O", 0.209, 0.8693, 0.7586], ["Hf", 0.7911, 0.6935, 0.7807], ["O", 0.3421, 0.3418, 0.9059], ["Mg", 0.2968, 0.038, 0.7829], ["O", 0.6005, 0.0971, 0.6994], ["Hf", 0.1294, 0.9431, 0.7279], ["O", 0.4215, 0.4783, 0.7025], ["O", 0.8073, 0.1471, 0.6542], ["O", 0.038, 0.6717, 0.8596], ["Hf", 0.5817, 0.3197, 0.7529], ["O", 0.1621, 0.9574, 0.8149], ["O", 0.3439, 0.1857, 0.9598], ["Hf", 0.0207, 0.8632, 0.9324], ["Mg", 0.7916, 0.9125, 0.7392], ["O", 0.6157, 0.5976, 0.8064], ["O", 0.0288, 0.5191, 0.9595], ["O", 0.0169, 0.012, 0.9597], ["Hf", 0.1336, 0.3701, 0.8061], ["O", 0.7967, 0.6708, 0.8591], ["O", 0.973, 0.1664, 0.8173], ["O", 0.3167, 0.1208, 0.6503], ["O", 0.698, 0.144, 0.8104], ["Hf", 0.8697, 0.6436, 0.7184], ["Hf", 0.2967, 0.7683, 0.676], ["Hf", 0.1282, 0.6718, 0.7739], ["O", 0.69, 0.8382, 0.9608], ["Hf", 0.3646, 0.0283, 0.9365], ["O", 0.0174, 0.611, 0.7359], ["Hf", 0.0098, 0.3387, 0.9305], ["Mg", 0.8269, 0.0157, 0.9403], ["O", 0.8525, 0.8601, 0.9146], ["Mg", 0.5249, 0.3562, 0.9375], ["O", 0.2899, 0.9367, 0.7025], ["O", 0.6818, 0.0274, 0.9135], ["O", 0.2109, 0.593, 0.6971], ["O", 0.9937, 0.1693, 0.9114], ["O", 0.783, 0.4799, 0.6938]]}, "definitions": "The barrier for holes is the channel's valence edge less the insulator's, and that for electrons is the insulator's conduction edge less the channel's. By our own rule, the glass's valence edge passes over one filled level for every 20 anions, which in oxides usually puts it 0.2 to 0.7 eV under the highest, and with nitrogen can put it further. Its conduction edge passes over up to as many empty levels that are spread over fewer than ten atoms.", "run_times": ["r²SCAN and HSE06 on the channel's crystal (4 atoms): 11 s on 16 vCPUs (Intel Xeon).", "melt, quench and vibrations of the glass with PET-MAD, 6 runs (104 atoms): 1,534 to 2,556 s each on 4 vCPUs (AMD EPYC).", "r²SCAN relaxation of the glass in the DFT code, 6 runs (104 atoms): 89 to 651 s each on 16 vCPUs (AMD EPYC, Intel Xeon).", "levels of the glass in the DFT code, once with HSE06 and twice with dielectric-dependent PBE0, 6 runs (104 atoms): 507 to 1,567 s each on 16 vCPUs (AMD EPYC, Intel Xeon).", "melt and quench of the insulator on the channel with PET-MAD, 10 runs (294 atoms): 1,139 to 3,382 s each on 16 vCPUs (AMD EPYC).", "r²SCAN relaxation of the stack in the DFT code, 10 runs (384 atoms): 464 to 946 s each on 16 vCPUs (AMD EPYC, Intel Xeon)."]}